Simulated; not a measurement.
{"formula": "Mg30ZnFeO32", "space_group": "P4/mmm", "property": "refractive index and optical absorption", "method": {"name": "r²SCAN+U by independent particles, moved to HSE06's gap, without excitons, local fields, phonons or spin–orbit coupling", "program": "dft", "known_error": "We have no test on magnets, and in our tests on 54 other crystals with direct gaps over 1.2 eV, it missed the refractive index measured below the gap by 3% on average."}, "notes": ["In a magnet one shift for all transitions is crude, and those within an ion's own shell, which colour many such crystals, are missing.", "The onsets share the error of HSE06's gap. In our tests on 44 magnetic insulators of 3d metals, HSE06 missed the measured gap, mostly an edge of absorption, by 0.7 eV on average, and was usually too wide.", "The remaining notes are on the crystal's structure and ground state.", "In our tests on oxides, the gap in r²SCAN with a U missed measured ones by 0.5 eV on average, and was about as often too wide as too narrow.", "r²SCAN+U can choose the wrong magnetic order, or give one to a crystal that really has none."], "caution": "Some of these results are doubtful; see the notes after them.", "values": {"refractive_index_at_long_wavelengths": 1.73, "electronic_permittivity": 3.01, "refractive_index_at_589_nm": 1.75, "refractive_index_at_589_nm_by_polarisation": {"across c": 1.75, "along c": 1.76}, "birefringence_at_long_wavelengths": 0.004, "birefringence_at_589_nm": 0.005, "abbe_number": 55, "onset_of_direct_absorption_at_1_per_μm_eV": 5.72, "onset_above_band_gap_eV": 1.99, "onset_of_direct_absorption_at_10_per_μm_eV": 6.22, "direct_absorption_at_589_nm_per_μm": 0, "efficiency_of_an_ideal_solar_cell_0.5_μm_thick_by_direct_absorption_percent": 0.0}, "structure": {"cell": {"a": 8.43, "c": 8.41}, "sites": [["Mg", "1a", 0, 0, 0], ["Mg", "1b", 0, 0, 0.5], ["Mg", "2e", 0, 0.5, 0.5], ["Mg", "2f", 0, 0.5, 0], ["Mg", "4j", 0.25, 0.25, 0], ["Mg", "4k", 0.2503, 0.2503, 0.5], ["Mg", "8s", 0.2499, 0, 0.2502], ["Mg", "8t", 0.2488, 0.5, 0.2501], ["Zn", "1c", 0.5, 0.5, 0], ["Fe", "1d", 0.5, 0.5, 0.5], ["O", "2g", 0, 0, 0.2496], ["O", "2h", 0.5, 0.5, 0.2528], ["O", "4i", 0, 0.5, 0.249], ["O", "4l", 0.2498, 0, 0], ["O", "4m", 0.2492, 0, 0.5], ["O", "4n", 0.2478, 0.5, 0], ["O", "4o", 0.2431, 0.5, 0.5], ["O", "8r", 0.2505, 0.2505, 0.2498]], "relaxed_in": "r²SCAN+U (U = 2.5 eV on Fe)", "starting_structure": "a calculated one from the Materials Project"}, "ground_state": {"method": "r²SCAN+U", "program": "dft", "energy_above_hull_meV_per_atom": 5, "magnetic_order": "ferromagnetic", "kind_of_order_is_decided_in_this_method": false}, "notes_on_the_results": {"notes": ["Those differ slightly, which adds to the error of any difference between the runs, and can by itself fail a check.", "Every transition is moved up by 0.36 eV, which makes the least direct gap 3.79 eV, as in HSE06. The band gap in HSE06 is 3.73 eV, and without phonons nothing is absorbed between the two. The calculated cell is nearly 32 copies of a smaller one, whose bands it folds together, so the least direct gap here may be an indirect gap of that smaller cell.", "The transition across r²SCAN+U's least direct gap, at Γ in this cell's folded zone, is forbidden or nearly so: its Kane energy 2|p|²/m is under 0.01 eV. The first transition at that point whose mean Kane energy is 1 eV or more lies 1.97 eV higher.", "Direct absorption that is under 1 per μm, but can still matter in a thick piece, begins at the least direct gap of 3.79 eV.", "The polarisations' onsets lie close together: their spread, from where one reaches 1 per μm to where all do, is 0.02 eV.", "Up to 11 eV, the mean ε₂, smoothed by 0.1 eV, has peaks of 1.2 at 7.0 eV and 3.0 at 10.0 eV.", "The remaining notes are on the crystal's structure and ground state.", "The lowest calculated mixture of competing phases rests on the fitted energy of Fe, with which that metal's compounds are usually off by 0.1 eV for each of its atoms, and seldom by over 0.3. Alloys and other metal-rich compounds of Fe are left out in r²SCAN+U, and one of them might lower the mixture.", "The magnetic order is undecided, since the lowest states are too close to rank with confidence. The spins lie 8.4 Å or more apart and hardly couple, so they would be paramagnetic at all but the lowest temperatures."]}, "run_times": {"this_property": ["HSE06 single point with band energies, 2 runs (64 atoms, 8 k-points, bands at 3 k-points, spin-polarised): 80 s to 2.1 min each on 32 vCPUs (Intel Xeon).", "PBEsol+U single point (64 atoms, 4 k-points, spin-polarised): 61 s on 4 vCPUs (Intel Xeon).", "PBEsol+U search for the lowest filling of the orbitals (64 atoms, 4 k-points, spin-polarised, light settings): 3.5 min on 4 vCPUs (Intel Xeon).", "PBEsol+U single point (64 atoms, 4 k-points, spin-polarised): 31 s on 4 vCPUs (Intel Xeon).", "r²SCAN+U single point with independent-particle optics (64 atoms, 96 k-points, 48-point k-mesh for the optics, 416 bands, k·p interpolation between the k-points, spin-polarised): 3.6 min on 16 vCPUs (Intel Xeon).", "r²SCAN+U single point with independent-particle optics (64 atoms, 96 k-points, 1 k-point for the optics, 93 empty bands, spin-polarised): 4.0 min on 16 vCPUs (Intel Xeon).", "Together these used 4.2 vCPU-hours."]}}